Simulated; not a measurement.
{"formula": "La2Pt5Si", "space_group": "Imm2", "property": "electric field gradients and quadrupole couplings", "method": {"name": "r²SCAN", "program": "dft", "known_error": "These runs use's own PAW data, which differ from the ground state's."}, "notes": ["The gradients are for atoms at rest. Vzz is the tensor's principal value of largest size. A coupling is the size of eQVzz/h, for the isotope's tabulated quadrupole moment Q (Stone, IAEA, INDC(NDS)-0833, 2021). A site's number counts its element's sites in the structure's order.", "Spin–orbit coupling is left out, which can move the gradients at and beside Pt. In our tests it moved some heavy elements' by next to nothing, and Bi's in Bi₂Se₃ by over half."], "caution": "Some of these results are doubtful; see the notes after them.", "structure": {"cell": {"a": 5.674, "b": 6.476, "c": 9.298}, "sites": [["La", "2a", 0, 0, 0], ["La", "2a", 0, 0, 0.4654], ["Pt", "2b", 0, 0.5, 0.0368], ["Pt", "8e", 0.2453, 0.2808, 0.2382], ["Si", "2b", 0, 0.5, 0.785]], "relaxed_in": "r²SCAN", "starting_structure": "a calculated one from the Alexandria database"}, "values": {"sites": {"La1": {"Vzz_1e21_V_per_m2": 16.6, "asymmetry": 0.19, "isotope": "139La", "quadrupole_coupling_size_MHz": 82.7, "highest_NQR_line_MHz": 17.7}, "La2": {"Vzz_1e21_V_per_m2": 14.3, "asymmetry": 0.1, "isotope": "139La", "quadrupole_coupling_size_MHz": 71.2, "highest_NQR_line_MHz": 15.2}, "Pt1": {"Vzz_1e21_V_per_m2": -27.0, "asymmetry": 0.81, "Vzz_axis": "along c (towards a neighbouring Si)"}, "Pt2": {"Vzz_1e21_V_per_m2": -25.5, "asymmetry": 0.92, "Vzz_axis": "at 29° to its shortest bond (to Si)"}, "Si": {"Vzz_1e21_V_per_m2": -1.92, "asymmetry": 0.93}}}, "ground_state": {"method": "r²SCAN", "program": "dft", "energy_above_hull_meV_per_atom": 68, "magnetic_order": "none"}, "notes_on_the_results": {"notes": ["By Löwdin's projections in the DFT code, Pt1's d orbitals hold 9.01 electrons, and dxy + dx²−y² − (dxz + dyz)/2 − dz² is +0.07, with z along the axis of Vzz; Pt2's d orbitals hold 9.06 electrons, and dxy + dx²−y² − (dxz + dyz)/2 − dz² is +0.12, with z along the axis of Vzz. These counts move charge from anions to cations, so they compare only between sites with like neighbours, and to about 0.03 electron. A positive imbalance makes Vzz more positive, but uneven p orbitals, which aren't counted, often outweigh it.", "The gradient at Pt1 and Pt2 is what is left of large parts that cancel.", "At La1, La2 and Si, a coarser mesh of k-points may change the gradient by up to a quarter, or by 0.04 × 10²¹ V/m² where it is small.", "We haven't compared a gradient at Pt1 and Pt2 with measurement, so the known error doesn't cover it.", "Where the asymmetry is near 1, Vzz's sign and axis say little."]}, "run_times": {"this_property": ["r²SCAN single point with electric field gradients (8 atoms, 3,072 k-points): 61 s on 16 vCPUs (Intel Xeon).", "r²SCAN single point with electric field gradients on a coarser k-mesh as a check (8 atoms, 1,152 k-points): 3.5 min on 4 vCPUs (Intel Xeon).", "r²SCAN single point (8 atoms, 576 k-points): 50 s on 4 vCPUs (AMD EPYC).", "Together these used 34 vCPU-minutes."]}}